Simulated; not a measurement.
{"material": "amorphous SiO₂/largely crystalline HfO₂ with an oxide layer of 75% Pb and 25% Ta", "family": "dipole layers between amorphous silica and largely crystalline hafnia", "design": {"dopant": "Pb", "codopant": "Ta", "share": 25}, "added_cations_1e14_per_cm2": {"Pb": 5.44, "Ta": 1.81}, "method": "Learned potentials made this structure. NEP89 quenched the two films, and PET-MAD relaxed them, and then, with every mass set to 25 u, melted the middle of the stack at 5000 K, held it at 3200 K for 4.5 ps, cooled it to 1400 K in 9 ps and then to 100 K, and relaxed it. r²SCAN at 500 eV (PAW, Γ point, dipole correction) then relaxed it for up to 12 steps, towards 0.12 eV/Å. Atoms tagged 0 stayed where the potentials put them, and those tagged 2 moved as one body. The undoped stacks' and crystalline oxides' values were calculated beforehand in the DFT code, with the same PAW files. A threshold shift is the vacuum step of a blank, which is the same stack with a layer of HfO₂, less this stack's.", "check_against_measurements": "This method missed its check: for six elements, differences between mean shifts were 0.32 V off, where 0.25 was allowed and predicting no change gives 0.44. That supports a large change's direction, and not its size. The other quantities are unchecked. No measured shift was compared for Pb.", "limits": "There is no silicon channel, gate metal or fixed charge, and the layer was put at the interface by hand. The potentials have no explicit long-range electrostatics. PET-MAD's energies favour large dipoles more than r²SCAN's do, so it probably exaggerates differences between layers. The slab's free faces can set its gap. The melt's height is fixed by an assumed volume for each oxide, which the added thickness mostly repeats.", "note": "This is one small glass. Its step scatters from glass to glass by 0.6 to 1.2 V, depending on the layer, so only the mean of many is a prediction. A state's shares are as the DFT code divides it among the atoms, and another division would give other shares.", "zero_of_the_shifts": "The blank only adds HfO₂ to HfO₂, which should shift nothing, yet its vacuum step lies 0.26 ± 0.05 V from that of the stack with no layer, for an unknown cause. So the zero of these shifts is unsure by about that much, and those from the blank were mostly more negative than the measured ones.", "threshold_shift_of_all_cells_V": {"mean": -0.718, "standard_error": 0.073, "cells": 128, "mean_from_the_stack_with_no_layer": -0.453}, "r2SCAN": {"vacuum_step_hafnia_less_silica_eV": -0.569, "slab_gap_eV": 2.895, "highest_filled_state_shares": {"O": 0.76, "Si": 0.0, "Hf": 0.05, "Pb": 0.19, "Ta": 0.0}, "lowest_empty_state_shares": {"O": 0.38, "Si": 0.03, "Hf": 0.02, "Pb": 0.58, "Ta": 0.0}, "threshold_shift_V": -1.001, "largest_force_left_eV_per_angstrom": 0.131, "dopants": {"Pb": {"effective_coordination_number": 3.39, "oxygen_bond_angstrom": 2.357, "share_of_its_oxygens_on_Si": 0.44, "share_of_its_oxygens_on_Hf": 0.38}, "Ta": {"effective_coordination_number": 4.63, "oxygen_bond_angstrom": 1.923, "share_of_its_oxygens_on_Si": 0.2, "share_of_its_oxygens_on_Hf": 0.5}}, "Si_O_Si_bridges": 43, "oxygens_on_one_Si": 10, "O_O_bonds": 0}, "structure_from_the_learned_potentials": {"cell_angstrom": [10.5, 10.5, 30.0], "elements": "O Si Si O O Si Si O O Si O O O O O O Si Si O O O O O Si O O O O O Si O O Si Si Si O O O O O Si O Si O O Si O Si O O O O O O Si Si Si O Si O Si O O O O O Si Si Si O O O O O O O Hf O O Hf Hf O Hf O Hf O O Hf O O O Hf O O Hf O Hf O O Hf O O O O Hf O O O Hf Hf O O O Hf O Hf O Hf O O O Hf O Hf O Hf O O O Hf O O Hf O O Hf O Hf O O O Hf O O Pb O O Ta O O Pb O Pb Pb O Pb O O Pb Ta O O O", "tags": "0111011010010010000011001111000001011000110100110100011000110100110110001221211212112121121222211112112222122112222121112112211212111221221121221111111111111111111", "positions_angstrom": [[3.617, 1.126, 7.565], [2.004, 3.24, 14.201], [7.481, 0.431, 11.972], [7.991, 0.681, 10.456], [2.63, 7.328, 5.739], [7.09, 5.832, 12.021], [3.218, 1.75, 11.746], [6.095, 4.151, 5.976], [4.464, 8.754, 13.728], [1.507, 3.139, 6.361], [9.418, 0.23, 6.193], [1.861, 8.169, 10.165], [2.141, 4.634, 6.122], [0.182, 6.115, 6.185], [6.24, 2.874, 10.283], [10.441, 2.784, 6.029], [6.279, 2.517, 6.166], [1.749, 6.162, 6.515], [7.219, 9.412, 7.044], [8.988, 1.961, 8.115], [1.644, 7.499, 12.754], [3.338, 2.79, 14.936], [2.459, 2.173, 5.465], [8.832, 9.543, 7.145], [4.493, 2.662, 12.169], [4.317, 8.497, 11.129], [0.589, 5.816, 10.829], [10.088, 9.642, 15.097], [9.32, 8.074, 6.749], [2.61, 7.685, 8.834], [4.846, 8.746, 6.506], [6.202, 2.205, 7.765], [6.778, 5.261, 6.966], [4.61, 9.541, 12.349], [9.443, 6.507, 7.121], [0.638, 2.7, 14.888], [7.068, 1.926, 12.556], [1.699, 2.822, 7.956], [9.465, 6.393, 8.752], [7.808, 2.2, 5.714], [8.588, 10.145, 14.622], [6.005, 6.568, 11.047], [3.26, 8.761, 6.282], [8.41, 5.581, 11.082], [5.09, 1.649, 5.449], [9.194, 1.832, 6.491], [2.896, 1.786, 10.152], [1.002, 7.426, 11.311], [9.324, 9.931, 8.644], [9.902, 7.847, 11.063], [3.969, 6.852, 9.148], [2.619, 8.9, 7.76], [6.53, 4.688, 8.466], [10.473, 1.412, 10.224], [6.042, 2.96, 11.865], [3.077, 2.262, 8.592], [6.088, 8.315, 7.412], [6.265, 6.781, 6.921], [9.603, 6.395, 10.344], [1.983, 2.454, 12.604], [3.602, 1.123, 5.935], [3.515, 0.25, 12.228], [8.343, 5.433, 6.622], [1.749, 6.509, 8.122], [6.094, 10.11, 12.008], [8.917, 7.573, 19.661], [5.746, 3.326, 8.843], [9.213, 0.886, 9.373], [5.112, 7.536, 10.115], [5.972, 8.356, 9.044], [3.092, 10.142, 5.432], [4.138, 3.494, 8.693], [8.941, 2.876, 17.476], [0.273, 7.97, 22.545], [0.322, 9.721, 24.499], [9.557, 2.483, 20.263], [1.688, 9.719, 23.025], [4.181, 9.779, 20.61], [8.725, 4.523, 14.806], [6.936, 2.712, 23.043], [0.137, 8.156, 20.44], [5.525, 0.967, 22.555], [9.288, 2.822, 15.61], [4.238, 2.655, 20.211], [9.528, 4.463, 24.135], [1.54, 9.685, 20.865], [8.38, 9.717, 24.565], [0.227, 4.308, 20.395], [4.337, 0.58, 18.469], [8.048, 4.462, 22.756], [7.594, 6.168, 16.852], [6.936, 6.213, 23.043], [3.123, 9.717, 24.559], [8.382, 6.217, 24.565], [1.687, 2.718, 23.022], [6.709, 9.634, 20.888], [5.203, 8.005, 20.423], [6.24, 3.806, 15.563], [9.51, 9.965, 20.44], [6.94, 9.714, 23.038], [9.42, 9.466, 17.751], [6.542, 4.376, 18.842], [5.566, 2.713, 24.515], [5.521, 4.462, 22.557], [1.686, 6.219, 23.024], [2.802, 7.97, 22.741], [2.1, 9.64, 16.915], [8.051, 7.964, 22.751], [9.526, 7.965, 24.135], [5.159, 4.475, 20.373], [6.564, 6.228, 20.759], [5.522, 7.958, 22.556], [8.381, 2.712, 24.568], [9.528, 0.966, 24.134], [5.567, 6.211, 24.515], [2.838, 9.801, 18.923], [0.271, 4.468, 22.543], [7.922, 2.906, 19.197], [5.318, 6.462, 15.193], [8.358, 1.197, 15.09], [0.324, 2.718, 24.5], [5.38, 0.947, 20.27], [6.684, 2.741, 20.909], [4.269, 4.466, 24.137], [5.566, 9.715, 24.506], [2.651, 6.288, 19.283], [1.153, 6.268, 20.853], [2.805, 0.967, 22.739], [8.963, 4.845, 19.594], [4.27, 7.966, 24.137], [3.816, 7.93, 18.836], [3.974, 6.275, 20.832], [0.402, 0.999, 20.466], [2.801, 4.471, 22.741], [0.322, 6.217, 24.501], [7.971, 9.538, 19.194], [0.276, 0.972, 22.543], [4.271, 0.965, 24.135], [1.372, 4.648, 18.844], [1.468, 2.743, 20.952], [8.053, 0.965, 22.748], [7.599, 6.202, 18.936], [3.124, 2.718, 24.551], [3.124, 6.22, 24.556], [10.415, 3.04, 11.581], [0.548, 7.164, 16.141], [1.222, 8.015, 18.768], [0.403, 8.911, 16.709], [7.116, 0.947, 18.972], [3.981, 4.921, 18.732], [5.429, 8.652, 15.907], [7.42, 9.198, 15.133], [3.744, 6.428, 13.365], [5.185, 1.916, 15.643], [6.543, 8.074, 18.782], [10.469, 6.321, 14.177], [1.523, 0.896, 18.875], [6.375, 4.424, 12.41], [2.898, 2.83, 18.29], [6.966, 5.476, 15.256], [7.4, 6.441, 13.461], [8.586, 10.291, 12.951], [1.862, 4.832, 13.938]]}, "structure_after_r2SCAN": {"cell_angstrom": [10.5, 10.5, 30.0], "elements": "O Si Si O O Si Si O O Si O O O O O O Si Si O O O O O Si O O O O O Si O O Si Si Si O O O O O Si O Si O O Si O Si O O O O O O Si Si Si O Si O Si O O O O O Si Si Si O O O O O O O Hf O O Hf Hf O Hf O Hf O O Hf O O O Hf O O Hf O Hf O O Hf O O O O Hf O O O Hf Hf O O O Hf O Hf O Hf O O O Hf O Hf O Hf O O O Hf O O Hf O O Hf O Hf O O O Hf O O Pb O O Ta O O Pb O Pb Pb O Pb O O Pb Ta O O O", "tags": "0111011010010010000011001111000001011000110100110100011000110100110110001221211212112121121222211112112222122112222121112112211212111221221121221111111111111111111", "positions_angstrom": [[3.617, 1.126, 7.565], [1.982, 3.263, 14.151], [7.376, 0.447, 11.864], [7.82, 0.641, 10.321], [2.63, 7.328, 5.739], [7.048, 5.852, 11.981], [3.196, 1.747, 11.738], [6.095, 4.151, 5.976], [4.387, 8.654, 13.603], [1.507, 3.139, 6.361], [9.418, 0.23, 6.193], [1.822, 8.131, 10.159], [2.141, 4.634, 6.122], [0.182, 6.115, 6.185], [6.232, 2.927, 10.29], [10.441, 2.784, 6.029], [6.279, 2.517, 6.166], [1.749, 6.162, 6.515], [7.219, 9.412, 7.044], [8.988, 1.961, 8.115], [1.529, 7.514, 12.754], [3.221, 2.724, 14.979], [2.459, 2.173, 5.465], [8.832, 9.543, 7.145], [4.522, 2.575, 12.186], [4.279, 8.575, 11.025], [0.536, 5.809, 10.843], [10.009, 9.489, 14.735], [9.32, 8.074, 6.749], [2.61, 7.685, 8.834], [4.846, 8.746, 6.506], [6.202, 2.205, 7.765], [6.778, 5.261, 6.966], [4.496, 9.56, 12.304], [9.443, 6.507, 7.121], [0.483, 2.78, 14.596], [7.162, 1.979, 12.472], [1.699, 2.822, 7.956], [9.465, 6.393, 8.752], [7.808, 2.2, 5.714], [8.506, 10.092, 14.431], [5.957, 6.559, 11.002], [3.26, 8.761, 6.282], [8.349, 5.543, 11.035], [5.09, 1.649, 5.449], [9.194, 1.832, 6.491], [2.907, 1.766, 10.137], [0.923, 7.426, 11.299], [9.324, 9.931, 8.644], [9.828, 7.836, 11.036], [3.969, 6.852, 9.148], [2.619, 8.9, 7.76], [6.53, 4.688, 8.466], [10.319, 1.412, 10.33], [6.044, 2.972, 11.872], [3.077, 2.262, 8.592], [6.088, 8.315, 7.412], [6.265, 6.781, 6.921], [9.556, 6.371, 10.344], [2.004, 2.558, 12.538], [3.602, 1.123, 5.935], [3.359, 0.232, 12.24], [8.343, 5.433, 6.622], [1.749, 6.509, 8.122], [5.926, 10.264, 11.996], [8.846, 8.265, 19.273], [5.746, 3.326, 8.843], [9.143, 0.88, 9.377], [5.091, 7.558, 10.1], [5.972, 8.356, 9.044], [3.092, 10.142, 5.432], [4.138, 3.494, 8.693], [9.128, 3.23, 17.208], [0.202, 8.711, 22.055], [0.251, 10.462, 24.01], [9.462, 3.244, 19.932], [1.617, 10.461, 22.535], [4.132, 10.552, 20.07], [8.592, 4.519, 14.397], [6.866, 3.454, 22.554], [0.049, 8.916, 20.008], [5.454, 1.709, 22.065], [9.133, 2.885, 15.345], [4.193, 3.366, 19.688], [9.457, 5.205, 23.646], [1.472, 10.449, 20.388], [8.31, 10.458, 24.075], [0.179, 5.049, 19.93], [4.321, 1.308, 17.868], [7.977, 5.204, 22.267], [7.52, 6.509, 16.427], [6.866, 6.955, 22.553], [3.052, 10.459, 24.07], [8.311, 6.958, 24.075], [1.616, 3.46, 22.532], [6.655, 10.34, 20.375], [5.159, 8.74, 19.929], [6.479, 3.675, 15.718], [9.442, 10.718, 19.922], [6.869, 10.456, 22.549], [9.455, 9.997, 17.306], [6.501, 5.07, 18.448], [5.496, 3.454, 24.026], [5.45, 5.204, 22.067], [1.616, 6.961, 22.535], [2.732, 8.711, 22.251], [2.077, 10.269, 16.43], [7.98, 8.706, 22.262], [9.456, 8.707, 23.645], [5.075, 5.194, 19.892], [6.501, 6.958, 20.287], [5.451, 8.7, 22.067], [8.31, 3.454, 24.079], [9.458, 1.708, 23.644], [5.496, 6.952, 24.026], [2.769, 10.552, 18.446], [0.2, 5.209, 22.054], [7.899, 3.599, 18.748], [5.149, 6.116, 14.904], [8.391, 1.134, 14.947], [0.253, 3.46, 24.011], [5.366, 1.696, 19.793], [6.634, 3.407, 20.43], [4.199, 5.208, 23.648], [5.495, 10.456, 24.016], [2.596, 7.027, 18.797], [1.092, 7.015, 20.373], [2.734, 1.708, 22.249], [8.955, 5.528, 19.016], [4.199, 8.707, 23.648], [3.774, 8.674, 18.347], [3.905, 7.014, 20.348], [0.335, 1.758, 19.972], [2.73, 5.213, 22.251], [0.252, 6.958, 24.012], [7.941, 10.231, 18.666], [0.205, 1.714, 22.053], [4.2, 1.707, 23.646], [1.327, 5.4, 18.383], [1.417, 3.481, 20.445], [7.983, 1.707, 22.259], [7.561, 6.874, 18.506], [3.053, 3.459, 24.062], [3.053, 6.961, 24.067], [10.286, 3.024, 11.735], [0.959, 7.506, 16.072], [1.194, 8.779, 18.365], [0.511, 9.286, 16.404], [7.056, 1.635, 18.469], [3.954, 5.688, 18.23], [5.377, 8.425, 15.718], [7.284, 9.263, 15.011], [3.68, 6.286, 13.14], [5.141, 1.75, 15.701], [6.512, 8.746, 18.272], [10.572, 6.485, 14.313], [1.467, 1.617, 18.372], [6.319, 4.45, 12.438], [2.8, 3.637, 17.734], [6.909, 5.397, 15.067], [7.323, 6.557, 13.368], [8.468, 10.218, 12.771], [1.924, 4.878, 13.978]]}, "run_times": ["melt and quench of 2 cells with the learned potential PET-MAD, 64 runs (163 atoms): 2,686 to 6,185 s each on 4 vCPUs (AMD EPYC).", "r²SCAN relaxation, 128 runs (163 atoms): 104 to 767 s each on 16 vCPUs (AMD EPYC, Intel Xeon).", "HSE06 single point, 4 runs (163 atoms): 394 to 766 s each on 16 vCPUs (AMD EPYC, Intel Xeon)."]}